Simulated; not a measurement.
{"formula": "Th2S5", "space_group": "Pbcn", "property": "large polarons", "method": {"name": "r²SCAN, by Fröhlich's model and Feynman's solution of it, from the band masses, the Born charges and the vibrations at Γ", "program": "dft", "known_error": "In our tests on six simple semiconductors and halides, the electrons' coupling lay within 20% of the value that follows from measurements in five (listed by Devreese, arXiv:cond-mat/0004497) and was half of it in CuCl (whose measured phonon we took from memory), and holes, edges of d or f bands and compounds of Pb, Bi or Po weren't tested."}, "notes": ["Spin–orbit coupling is left out. Where an edge is made of the levels of Th, other than s levels, it can change that carrier's mass severalfold, and the other values change with the mass.", "Masses are in electron masses, at the polar phonons' energy from each band edge, and α is the Fröhlich coupling. The model leaves out short-range forces, which can trap a carrier whatever its α.", "Here k is in the reciprocal vectors of the cell that is given.", "The remaining notes are on the crystal's structure and ground state.", "The gap in r²SCAN is typically 20 to 30% too narrow, by our tests."], "values": {"electron_frohlich_coupling": null, "electron_polaron_binding_meV": null, "electron_polaron_mass_m_e": null, "hole_frohlich_coupling": 1.24, "hole_polaron_binding_meV": 40, "hole_polaron_mass_m_e": 0.78, "mean_longitudinal_polar_phonon_meV": 32}, "structure": {"cell": {"a": 7.646, "b": 10.226, "c": 7.686}, "sites": [["Th", "8d", 0.2325, 0.1461, 0.0203], ["S", "4c", 0, 0.7517, 0.25], ["S", "8d", 0.0978, 0.3986, 0.1506], ["S", "8d", 0.1381, 0.1082, 0.389]], "relaxed_in": "r²SCAN", "starting_structure": "a calculated one from the Materials Project"}, "ground_state": {"method": "r²SCAN", "program": "dft", "energy_above_hull_meV_per_atom": 0, "magnetic_order": "none"}, "notes_on_the_results": {"notes": ["ε∞ is 10.13 and ε₀ is 27.0, and 1/ε∞ − 1/ε₀, as a mean over directions, is 0.0618. The longitudinal polar modes that screen most lie between 19 and 38 meV.", "Electrons, at the zone-boundary point k = (0, 0, 0.5): the conductivity mass is 0.63, and α uses ⟨√m⟩² = 0.72, over 2 bands. Summed over the polar modes, α is 1.11, and with a mean phonon of 32 meV the length √(ħ/2mω) is 12.8 Å. The polaron is bound by 36.2 meV, and its mass is 0.79. With the band's anisotropy, the coupling is taken to add to the polaron's mass as α = 1.32 would in a round band. By direction and band, the masses run from about 0.32 to 2.5 or more, so one mass stands for them only roughly. None of these numbers for the electrons counts as a value, since in r²SCAN another valley at a point near k = (0.27, 0, 0.24), or a flat stretch of the band, lies within 0.05 eV of their edge, and the model leaves that out.", "Holes, at a point near k = (0.42, 0.5, 0.08): the conductivity mass is 0.48, and α uses ⟨√m⟩² = 0.92, over 2 bands. Summed over the polar modes, α is 1.24, and with a mean phonon of 32 meV the length √(ħ/2mω) is 11.3 Å. The polaron is bound by 40.4 meV, and its mass is 0.78. With the band's anisotropy, the coupling is taken to add to the polaron's mass as α = 2.43 would in a round band. By direction and band, the masses run from about 0.15 to 8.1 or more, so one mass stands for them only roughly."]}, "run_times": {"this_property": ["r²SCAN DFPT Γ-point phonons, permittivity and Born charges with their ground state (28 atoms, 36 k-points, 100-point k-mesh for the density and further k-points of its own for the field's response): 7.6 min on 16 vCPUs (Intel Xeon).", "r²SCAN single point with band energies, 6 runs (28 atoms, 3×3×3 k-mesh): from 9 s (bands at 10 k-points) to 73 s (bands at 197 k-points) on 16 vCPUs (Intel Xeon), summing to 2.9 min.", "r²SCAN single point with band energies (28 atoms, 3×3×3 k-mesh, bands at 1 k-point): 16 s on 4 vCPUs (Intel Xeon).", "Together these used 2.8 vCPU-hours."]}}